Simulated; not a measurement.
{"formula": "SrLa2Fe2O7", "space_group": "I4mm", "property": "relaxed structure and formation energy", "method": {"name": "r²SCAN+U (U = 2.5 eV on Fe)", "program": "dft", "known_error": "On oxides and halides with a U in our tests, it missed measured formation enthalpies by 0.03 eV per atom and volumes by 1% on average. Its competing phases and elements may have used any of our builds. Put on one zero, their energies agreed within 0.13 meV per atom in nine of ten, but about one magnetic run in fifty ended in another state."}, "notes": ["A learned potential took the relaxation's first steps, and DFT finished it. No distortion of lower symmetry was looked for, except any that an order of spins or orbitals brings, so the crystal may be unstable against one.", "The hull is built from a list of measured and predicted phases of these elements, in the same method. Most of those were relaxed by a learned potential and then loosely by DFT, which in a few left the potential's cell as it was.", "The energies of the metals with a U, and of O₂, F₂ and Cl₂, each have a shift that is fitted to measured formation enthalpies.", "A label such as La1 counts that element's sites, in the structure's order.", "The formation energy is relative to fcc Sr (ferromagnetic in r²SCAN, unlike the real metal; the moments lower that metal by about 8 meV per Sr atom), double hcp La, Fe's fitted energy and O₂'s fitted energy.", "Our list of phases has no other structure of this formula, so none was compared.", "The relaxed crystal is itself among the listed phases, one from the Materials Project.", "Its gap is called direct or indirect in the zone of the magnetic cell, which is twice as large as the crystal's primitive cell and folds its bands.", "In our tests on oxides, the gap in r²SCAN with a U missed measured ones by 0.5 eV on average, and was about as often too wide as too narrow.", "r²SCAN+U can choose the wrong magnetic order, or give one to a crystal that really has none."], "structure": {"cell": {"a": 3.905, "c": 20.406}, "sites": [["Sr", "2a", 0, 0, 0], ["La", "2a", 0, 0, 0.177], ["La", "2a", 0, 0, 0.3654], ["Fe", "2a", 0, 0, 0.5821], ["Fe", "2a", 0, 0, 0.7787], ["O", "2a", 0, 0, 0.4805], ["O", "2a", 0, 0, 0.683], ["O", "2a", 0, 0, 0.882], ["O", "4b", 0, 0.5, 0.0903], ["O", "4b", 0, 0.5, 0.2815]], "relaxed_in": "r²SCAN+U (U = 2.5 eV on Fe)", "before_relaxation": {"source": "a calculated one from the Materials Project", "space_group": "I4mm", "cell": {"a": 3.953, "c": 20.47}, "sites": [["Sr", "2a", 0, 0, 0], ["La", "2a", 0, 0, 0.1774], ["La", "2a", 0, 0, 0.3652], ["Fe", "2a", 0, 0, 0.5821], ["Fe", "2a", 0, 0, 0.7799], ["O", "2a", 0, 0, 0.4796], ["O", "2a", 0, 0, 0.6832], ["O", "2a", 0, 0, 0.882], ["O", "4b", 0, 0.5, 0.09], ["O", "4b", 0, 0.5, 0.2817]]}}, "values": {"formation_energy_eV_per_atom": -2.863, "energy_above_hull_meV_per_atom": 31, "band_gap_eV": 2.68, "gap_is_direct": false, "least_direct_gap_eV": 2.72, "density_g_per_cm3": 6.29, "volume_Å3_per_atom": 12.96, "magnetic_order": "antiferromagnetic", "kind_of_order_is_decided_in_this_method": true, "net_moment_μB_per_formula_unit": 0.0, "dimensions_of_bonding": 3, "is_polar": true, "nearest_neighbours_Å": {"Fe–O": 1.95, "La–O": 2.35, "Sr–O": 2.41}, "neighbours": {"Sr": "9 O (1 at 2.41, 4 at 2.68 and 4 at 2.79 Å)", "La1": "12 O (4 at 2.64, 4 at 2.76 and 4 at 2.89 Å) [LaO₁₂ cuboctahedron]", "La2": "9 O (1 at 2.35, 4 at 2.60 and 4 at 2.78 Å)", "Fe1 and Fe2": "6 O at 1.95 to 2.11 Å [FeO₆ octahedron, angles 85 to 95°]", "O1": "1 Fe at 2.07 Å, 1 La at 2.35 Å and 4 Sr at 2.79 Å", "O2 and O5": "2 Fe at 1.95 to 2.06 Å (177 to 180° apart) and 4 La at 2.60 to 2.89 Å", "O3": "1 Fe at 2.11 Å, 1 Sr at 2.41 Å and 4 La at 2.78 Å", "O4": "2 Fe at 1.96 Å (170° apart), 2 La at 2.64 Å and 2 Sr at 2.68 Å"}, "shortest_distances_of_other_pairs_Å": {"Sr–Fe": 3.23, "La–Fe": 3.28, "Sr–La": 3.61, "La–La": 3.84, "Sr–Sr": 3.9, "Fe–Fe": 3.9}, "lowest_mixture_of_other_formulas": [{"formula": "SrLaFeO4", "space_group": "P4/nmm", "share_of_atoms": 0.583, "formation_energy_eV_per_atom": -2.927, "structure_is_from": "our own calculations"}, {"formula": "LaFeO3", "space_group": "Pnma", "share_of_atoms": 0.417, "formation_energy_eV_per_atom": -2.848, "structure_is_from": "the Materials Project"}], "energy_above_that_mixture_meV_per_atom": 31}, "notes_on_the_results": {"notes": ["Through its 9 O, Sr shares faces with 4 Sr, 1 La and 4 Fe, edges with 4 La, and corners with 4 Sr, 4 La and 1 Fe. Through its 12 O, La1 shares faces with 1 Sr, 5 La and 8 Fe, and corners with 4 Sr and 8 La. Through its 9 O, La2 shares faces with 5 La and 4 Fe, edges with 4 Sr, and corners with 8 La and 1 Fe. Through its 6 O, Fe1 shares faces with 4 Sr and 4 La, and corners with 1 La and 5 Fe (Fe–O–Fe 170 to 180°). Through its 6 O, Fe2 shares faces with 8 La, and corners with 1 Sr and 5 Fe (Fe–O–Fe 177 to 180°).", "Occupations of the d shells' natural orbitals, out of 1 for each spin, with U = 2.5 eV on Fe: Fe1, majority 1.00 × 3, 0.99, 0.98 and minority 0.29, 0.28, 0.10 × 3; Fe2, majority 1.00 × 3, 0.99, 0.98 and minority 0.29, 0.28, 0.10 × 3."]}, "run_times": {"relaxation_and_ground_state": ["r²SCAN+U single point, 11 runs (spin-polarised): from 17 s (12 atoms, 64 k-points) to 47 s (12 atoms, 392 k-points) on 4 vCPUs (AMD EPYC), summing to 4.5 min.", "r²SCAN+U single point, 7 runs (spin-polarised): from 13 s (24 atoms, 64 k-points, light settings) to 64 s (48 atoms, 50 k-points, light settings) on 16 vCPUs (AMD EPYC), summing to 3.9 min.", "r²SCAN+U search for the lowest filling of the orbitals (12 atoms, 25 k-points, spin-polarised, light settings): 26 s on 4 vCPUs (AMD EPYC).", "r²SCAN+U relaxation, 2 runs (spin-polarised, 6 steps): 19 s (12 atoms, 128 k-points) and 27 s (24 atoms, 32 k-points) on 16 vCPUs (AMD EPYC).", "r²SCAN+U single point (12 atoms, 100 k-points, light settings): 23 s on 4 vCPUs (AMD EPYC).", "r²SCAN+U single point with band energies, 2 runs (24 atoms, 128 k-points, spin-polarised): 56 s (bands at 56 k-points) and 60 s (bands at 39 k-points) on 16 vCPUs (AMD EPYC).", "Together these used 2.1 vCPU-hours."]}}